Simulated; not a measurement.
{"formula": "CaLaMgSn", "space_group": "F-43m", "property": "orbital make-up of the electronic states", "method": {"name": "r²SCAN, with Löwdin's projections of the states", "program": "our DFT code", "known_error": "In our tests on 61 crystals, our DFT code and VASP agreed within 0.05 eV on a centre and 1 point on a share nine times in ten, but another choice of orbitals often changes a share by 10 to 60% of itself, and typically moves a centre by 0.1 eV, or by 0.3 for an early metal's d and 0.7 for a metal's p."}, "notes": ["Our DFT code projects the states on free atoms' orbitals, made orthogonal by Löwdin's method, and our own script averages over energy, so counts and shares are approximate.", "A shell's centre is the mean energy of the middle 80% of its filled states, over all its element's atoms, and its marks are the means around their 10% and 90% points. Its count includes its share of the bonds, so a formally empty shell has one too.", "Energies are from the Fermi level, and states are counted down to −12 eV, or −17 for La 5d, Sn 5s and Sn 5p. A shell may have gaps between its marks, so its centre is a mean and needn't be a level. Weight in a distant band can pull a mark far out, and the centre too.", "Densities of states are of both spins, and are converged to about 5%, except beside narrow peaks and in dips. Those at the Fermi level are averaged over about 0.1 eV, so beside a steep edge they take in its tail.", "The rest of the states lies in shells that aren't named, such as most elements' outer s, or in no orbital, as between the atoms. Most metals' empty p shells aren't projected on, so their neighbours' counts and shares take in part of that weight.", "The empty d shell of Ca is projected on for the shares, and not for the counts.", "The d shells of Ca and La are wide enough to take in part of the neighbours' states, so their weight in the filled states and at the Fermi level can be too high.", "The f shell of La is empty in the free atom, so its count is mixed in from other states, and its weight in the filled states and at the Fermi level depends much on the projection.", "These states are calculated without spin–orbit coupling, which would split Sn 5p."], "structure": {"cell": {"a": 7.79}, "sites": [["Ca", "4a", 0, 0, 0], ["La", "4b", 0.5, 0.5, 0.5], ["Mg", "4c", 0.25, 0.25, 0.25], ["Sn", "4d", 0.75, 0.75, 0.75]], "relaxed_in": "r²SCAN", "starting_structure": "a calculated one from the Alexandria database"}, "values": {"filled_shells": {"La 5d": {"electrons_per_atom": 2.8, "centre_eV": -1.84, "lower_mark_eV": -4.8, "upper_mark_eV": -0.2}, "La 4f": {"electrons_per_atom": 0.2, "centre_eV": -0.99, "lower_mark_eV": -2.5, "upper_mark_eV": -0.1}, "Sn 5s": {"electrons_per_atom": 1.5, "centre_eV": -7.49, "lower_mark_eV": -7.8, "upper_mark_eV": -6.0}, "Sn 5p": {"electrons_per_atom": 3.4, "centre_eV": -2.2, "lower_mark_eV": -3.7, "upper_mark_eV": -1.2}}, "states_at_the_fermi_level_per_eV_per_atom": 0.84, "mean_states_per_eV_per_atom_in_ranges_from_the_fermi_level": {"−1.5 to 0 eV": 0.44, "−0.3 to 0 eV": 0.75, "0 to 0.3 eV": 0.75, "0 to 1.5 eV": 1.22}, "shares_at_the_fermi_level_percent": {"La 5d": 45, "Ca 3d": 23, "La 4f": 6, "Sn 5p": 5, "Sn 5s": 2, "the rest": 19}, "states_at_the_fermi_level_per_eV_per_atom_of_its_element": {"Ca 3d": 0.78, "La 5d": 1.51, "La 4f": 0.21, "Sn 5s": 0.054, "Sn 5p": 0.16}}, "ground_state": {"method": "r²SCAN", "program": "our DFT code", "energy_above_hull_meV_per_atom": 134, "magnetic_order": "none"}, "notes_on_the_results": {"notes": ["Within 1.5 eV of the Fermi level the density of states, per eV and atom and averaged over about 0.1 eV, is highest (2.76) at the upper end of that range. Within 1.5 eV of the Fermi level it is lowest (0.24) at −0.50 eV."]}, "run_times": {"this_property": ["Our DFT code, r²SCAN single point with density of states, 2 runs (4 atoms, 8×8×8 k-mesh, 15×15×15 k-mesh for the density of states): 25 to 35 s each on 4 vCPUs (Intel Xeon).", "Of these, the runs added for the analysis of the shells (methods run: r²SCAN) used 1.7 vCPU-minutes.", "Of these, the runs added for the analysis of the Fermi level (methods run: r²SCAN) used 2.3 vCPU-minutes.", "A calculation may also rest on runs that weren't added for it."]}}